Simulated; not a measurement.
{"formula": "LaAgSeS", "space_group": "R-3m", "property": "Seebeck coefficient against doping and temperature", "of": {"carriers": "electrons"}, "method": {"name": "Boltzmann equation at a constant relaxation time, on HSE06's bands with spin–orbit coupling, as our own script fitted them to its levels and r²SCAN's", "program": "The DFT code and BoltzTraP2 26.3.1", "known_error": "In our only tests with gaps over 1 eV in r²SCAN, on three oxides and TiCoSb, whose gaps reach 2.2 eV, it fell short of all 14 measured coefficients, typically by a third. Our checks add no k-points between the lines that a note describes, so a value can occasionally be off by several times what they show, above all where many bands cross near an edge, as in a supercell."}, "notes": ["Each mass is that of one parabolic band with as many electrons and the same conductivity or Seebeck coefficient.", "The values without an axis are for grains of all orientations side by side.", "While one sign of carrier conducts, the coefficient depends on how the relaxation time changes with energy, and not on its length. The second set of values has scattering in proportion to the density of states, which in doped crystals missed measurements by more, nearly always falling short, and sometimes had the wrong sign.", "Doping only moves the Fermi level in the static crystal's bands, which is crude at 10²¹ per cm³. Phonon drag and polarons are left out, and whether the crystal can be so doped or so heated isn't calculated.", "The remaining notes are on the crystal's structure and ground state.", "r²SCAN+rVV10 puts Cu's and Ag's filled d levels too high, so such a compound's gap is typically 0.6 to 1.1 eV too narrow, and can close."], "structure": {"cell": {"a": 4.573, "c": 33.375}, "sites": [["Ag", "6c", 0, 0, 0.1937], ["La", "6c", 0, 0, 0.3908], ["Se", "6c", 0, 0, 0.1124], ["S", "6c", 0, 0, 0.3025]], "relaxed_in": "r²SCAN+rVV10", "starting_structure": "a calculated one from the Alexandria database"}, "values": {"net_doping_per_cm3": [1e+18, 1e+19, 1e+20, 1e+21], "seebeck_coefficient_microvolt_per_K": {"300 K": [-404, -215, -80, -45], "600 K": [-518, -324, -159, -81], "900 K": [-602, -406, -227, -113]}, "seebeck_coefficient_with_scattering_by_density_of_states_microvolt_per_K": {"300 K": [-345, -156, -19, -40], "600 K": [-436, -241, -71, -57], "900 K": [-503, -306, -127, -63]}, "seebeck_coefficient_by_axis_microvolt_per_K": {"a": {"300 K": [-407, -218, -86, -44], "600 K": [-525, -331, -166, -80], "900 K": [-608, -412, -233, -112]}, "c": {"300 K": [-395, -204, -57, -55], "600 K": [-490, -295, -126, -88], "900 K": [-570, -374, -199, -120]}}, "conductivity_over_relaxation_time_1e18_per_ohm_m_s": {"300 K": [0.05, 0.48, 3.6, 20], "600 K": [0.038, 0.37, 3.1, 21], "900 K": [0.03, 0.3, 2.7, 21]}, "conductivity_over_relaxation_time_by_axis_1e18_per_ohm_m_s": {"a": {"300 K": [0.057, 0.55, 4.3, 26], "600 K": [0.045, 0.44, 3.8, 27], "900 K": [0.037, 0.37, 3.4, 27]}, "c": {"300 K": [0.036, 0.34, 2.1, 7.9], "600 K": [0.023, 0.23, 1.6, 8.3], "900 K": [0.016, 0.16, 1.3, 8.6]}}, "fermi_level_above_the_conduction_band_bottom_eV": {"300 K": [-0.06, 0.01, 0.12, 0.36], "600 K": [-0.18, -0.06, 0.09, 0.35], "900 K": [-0.34, -0.16, 0.04, 0.34]}, "conductivity_mass_in_electron_masses": {"300 K": [0.56, 0.59, 0.78, 1.4], "600 K": [0.75, 0.76, 0.92, 1.4], "900 K": [0.93, 0.95, 1.0, 1.3]}, "seebeck_mass_in_electron_masses": {"300 K": [0.5, 0.51, 0.6, 1.5], "600 K": [0.6, 0.61, 0.71, 1.4], "900 K": [0.77, 0.78, 0.87, 1.4]}, "highest_power_factor_over_relaxation_time_1e10_W_per_m_K2_s": {"300 K": 4.1, "600 K": 13, "900 K": 27}, "doping_at_that_power_factor_per_cm3": {"300 K": 1e+21, "600 K": 1e+21, "900 K": 1e+21}, "seebeck_coefficient_at_that_power_factor_microvolt_per_K": {"300 K": -45, "600 K": -81, "900 K": -113}, "with_a_coefficient_of_at_least_100_microvolt_per_K": {"highest_power_factor_over_relaxation_time_1e10_W_per_m_K2_s": {"300 K": 2.6, "600 K": 10}, "doping_at_that_power_factor_per_cm3": {"300 K": 3e+19, "600 K": 4e+20}, "seebeck_coefficient_at_that_power_factor_microvolt_per_K": {"300 K": -133, "600 K": -100}}, "gap_of_these_bands_eV": 2.54}, "ground_state": {"method": "r²SCAN+rVV10", "program": "dft", "energy_above_hull_meV_per_atom": 41, "magnetic_order": "none"}, "notes_on_the_results": {"notes": ["The bands are r²SCAN's, corrected by a fit to HSE06's own levels at 35 k-points. Near the edges the fit misses a point that is left out of it by about 7 meV, on average.", "The bands have a gap of 2.54 eV, against a gap of 2.07 eV in r²SCAN with spin–orbit coupling. HSE06 places f bands only roughly, so these results would be unreliable if the narrow f bands of La lay near a band edge, which this calculation doesn't tell.", "Within 0.3 eV of their bottom, the conduction bands have minima at Γ (one valley).", "The sums count the calculated bands' states within 1.2 eV of the band edges, with BoltzTraP2's limit on the Fermi function's argument (fd._FD_XMAX) set to 60. For the second set, our script finds the mean squared velocity at each energy in bins of 0.005 meV, on up to eight randomly shifted k-meshes.", "BoltzTraP2 interpolated the bands from 488 k-points that symmetry leaves distinct, and misses further points near the edges by about 1 meV. The crystal's lattice planes lie up to 11.1 Å apart, so each k-point near a band edge was put on a line of 16 across the zone, at right angles to those planes. As a check, the sums were repeated with lines of half as many, and with a Fourier series that is smoother from one line to the next, each time with other random shifts. That changes the given tables of Seebeck coefficients and conductivities by 1% or less, with a coefficient's size taken as at least 86 μV/K and at most 500.", "The highest power factor is sought among the dopings of 10¹⁷ to 10²¹ per cm³ that give the coefficient the carriers' own sign, and leave the Fermi level within 0.5 eV of the gap. At 300, 600 and 900 K it is still rising at one of those limits. At 300 and 600 K its coefficient is under 100 μV/K in size, so the carriers' own conduction of heat would leave a poor thermoelectric."]}, "run_times": {"this_property": ["r²SCAN single point, 2 runs (8 atoms): 6 s (50 k-points) and 11 s (242 k-points) on 4 vCPUs (AMD EPYC).", "r²SCAN single point with band energies, 2 runs (8 atoms, 50 k-points): 8 s (bands at 20 k-points) and 32 s (bands at 57 k-points) on 4 vCPUs (AMD EPYC).", "r²SCAN+SOC single point with band energies, 2 runs (8 atoms, 50 k-points): 12 s (bands at 32 k-points) and 25 s (bands at 84 k-points) on 16 vCPUs (Intel Xeon).", "r²SCAN+SOC single point with band energies, 2 runs (8 atoms, 50 k-points): 18 s (bands at 5 k-points) and 25 s (bands at 3 k-points) on 4 vCPUs (Intel Xeon).", "Gaussian-process model of a hybrid's correction to the bands, 3 runs: 1 to 2 s each on 4 vCPUs (Intel Xeon), summing to 4 s.", "HSE06+SOC single point with band energies, 2 runs (8 atoms, 25 k-points, light settings): 3.6 min (bands at 18 k-points) and 4.0 min (bands at 12 k-points) on 16 vCPUs (Intel Xeon).", "r²SCAN+SOC single point with band energies, 4 runs (8 atoms, 50 k-points, bands at 101 k-points): 60 to 64 s each on 16 vCPUs (Intel Xeon), summing to 4.1 min.", "BoltzTraP2, band interpolation and Boltzmann transport, 3 runs (8 atoms, 11 bands): from 10 s (248 irreducible k-points) to 14 s (488 irreducible k-points) on 4 vCPUs (AMD EPYC), summing to 37 s.", "BoltzTraP2, band interpolation and search for valleys (8 atoms, 11 bands, 90 irreducible k-points): 3 s on 4 vCPUs (AMD EPYC).", "Together these used 3.4 vCPU-hours."]}}